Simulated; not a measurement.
{"step": "H in the O vacancy → the vacancy + H on a nearby anion, in a cell of charge +1", "site": "a vacancy of O", "place": "0.8 Å into the amorphous Al₂O₃ from interface 1, the Ga face, (0001), of Al₀.₂₅Ga₀.₇₅N under Al₂O₃", "stack": "Al₂O₃ on Al₀.₂₅Ga₀.₇₅N(0001)", "series": ["the reactions of one O vacancy (at O161, a vacancy of O) in a stack of Al₂O₃ on Al₀.₂₅Ga₀.₇₅N(0001), by the reagent", "the step H in the O vacancy → the vacancy + H on a nearby anion, in a cell of charge +1, at the O vacancy of amorphous Al₂O₃ in a stack of Al₂O₃ on Al₀.₂₅Ga₀.₇₅N(0001), by its depth at interface 1, the Ga face, (0001), of Al₀.₂₅Ga₀.₇₅N under Al₂O₃"], "model": "The clean cell has 285 atoms and is 11.5 × 11.5 Å in the plane. It repeats 13 Å of Al₀.₂₅Ga₀.₇₅N and 11 Å of amorphous Al₂O₃, with no vacuum. The cell is a periodic stack of 13 Å of Al₀.₂₅Ga₀.₇₅N(0001), at GaN's r²SCAN lattice in the plane, and 11 Å of amorphous Al₂O₃, of about 3.2 g/cm³. The alloy's Al atoms lie at random, while its band edges are those of an ordered crystal. The channel's two faces have 12 N–Al, 10 Ga–O, 4 Al–O, 3 N–H and 1 Ga–H bonds. The film has just enough oxygen to close every shell. The learned potentials NEP89 and PET-MAD melted the film and cooled it over about 110 ps, with restraints that kept the faces' chosen bonds, the layers and a small dipole, and hindered its crystallising. It was chosen from several such quenches for a clean gap and a weak field in the channel, in r²SCAN, as Al₂O₃ on GaN(0001), whose elements were then changed. r²SCAN made and undid 24 defects in it, to let it settle, and relaxed its atoms and its period. A real interface has many local structures, and this is only one model. The disorder of so small a cell leaves a built-in field of about 0.6 V/nm in the film, in HSE06, which shifts its levels with depth. The Al₂O₃ has partly ordered, following the crystal, with its O in five planes, so it is no true glass, though its band edges are taken as the glass's.", "method": "Plane-wave PAW DFT in our DFT code, with waves that fade out about a cutoff of 510 eV and end at 561, the one k-point (¼, ¼, ¼) and 0.01 eV of Gaussian smearing. A model of springs sketched routes for this step, with its possible partners and the sides from which they meet. A learned potential followed those, and proposed 4 routes. The meta-GGA r²SCAN took a single point at each one's top, and relaxed the ends of the lowest 3, with all atoms free in a fixed lattice. It ran a climbing-image nudged elastic band of five inner images on 1 of them. The screened hybrid HSE06 then relaxed that route's ends and band again. The values in the double range-separated hybrid HISS are single points on HSE06's structures. A charge's periodic images are removed by this study's own solution of Komsa and Pasquarello's model for layered dielectrics. A band edge is the bulk's in the same functional, lined up by the potential in its layer. Every functional's start, top and end were solved with a search for lower electronic states. This is one step at one site of one model, and another mechanism can be lower. The energies have no vibrations, tunnelling or temperature.", "known_errors": "Against 10 measured activation energies of H₂'s reaction with dangling bonds and of the H's loss, with zero-point terms, HSE06 was 0.35 eV off on average (16% of their size). That missed our marks, but beat predicting no change between like cases. The others' mean misses were: HISS 0.36 eV (17%), r²SCAN 0.39 eV (18%). At the Si and Ge of a channel, its barriers counted from H₂ in the gas were on average 0.33 eV too low (21%), and its energies to free an H atom 0.48 eV too high (18%). Some of the measured barriers count from H₂ dissolved in the oxide, which could move that first error by 0.1 eV (6%) either way. Those are all in Si, SiGe, SiC or SiO₂, and no other material's, passivant's or step's energy was checked. In 162 cases drawn at random, a wider search from another seed found a top over 0.1 eV lower in r²SCAN for 11, by up to 1.05 eV (65% of its barrier). In 124 cases, VASP's r²SCAN barrier on the same structures differed by 0.01 eV on average (0.9%).", "conventions": "The reaction energy is the end's less the start's. Each is this route's own local minimum, with the reactants or the products side by side, and their lowest form can lie well under it. Atoms keep their numbers in the clean stack, but for added ones and the site's own H, which follow those, and z runs across the layers. Each near atom is given in one periodic image, so a bond may cross the cell's edge. An IAO charge is an atom's charge in our DFT code's intrinsic atomic orbitals. This thin cell's gap is wider than the bulk's, so it can hold a carrier on atoms that it would leave in a thick layer.", "bonds_in_HSE06": {"broken": ["Ga146–H286", "Ga149–O164"], "formed": ["Ga146–Al211", "O164–H286"]}, "barrier_eV": {"HSE06": 1.99, "HISS": 2.21, "r²SCAN": 1.98}, "reverse_barrier_eV": {"HSE06": 0.7, "HISS": 0.76, "r²SCAN": 0.6}, "reaction_energy_eV": {"HSE06": 1.28, "HISS": 1.45, "r²SCAN": 1.38}, "agreement_of_the_functionals": {"spread_of_the_barrier": "0.23 eV, or 12% of HSE06's barrier", "all_give_the_reaction_energy_one_sign": true}, "paths": {"HSE06": {"distance_along_it_angstrom": [0.0, 0.47, 1.02, 1.53, 2.0, 2.38, 2.86], "uncorrected_energy_eV": [0.0, 0.15, 0.98, 1.99, 1.57, 1.36, 1.28], "lengths_angstrom": {"Ga146–Al211": [3.28, 3.26, 3.19, 3.12, 3.02, 2.91, 2.79], "Ga146–H286": [1.67, 1.65, 1.66, 1.92, 2.25, 2.51, 2.78], "Ga149–O164": [1.95, 1.95, 2.01, 2.15, 2.26, 2.32, 2.34], "O164–H286": [2.55, 2.3, 1.81, 1.24, 0.99, 0.97, 0.98], "Al211–H286": [1.99, 1.93, 1.92, 1.9, 2.09, 2.27, 2.41]}}, "r²SCAN": {"distance_along_it_angstrom": [0.0, 0.46, 1.01, 1.55, 1.98, 2.39, 2.84], "uncorrected_energy_eV": [0.0, 0.15, 0.95, 1.98, 1.67, 1.45, 1.38], "lengths_angstrom": {"Ga146–Al211": [3.27, 3.24, 3.17, 3.1, 3.0, 2.89, 2.78], "Ga146–H286": [1.66, 1.64, 1.65, 1.92, 2.23, 2.52, 2.77], "Ga149–O164": [1.94, 1.94, 2.01, 2.15, 2.24, 2.3, 2.31], "O164–H286": [2.54, 2.31, 1.83, 1.23, 1.0, 0.97, 0.98], "Al211–H286": [1.97, 1.92, 1.91, 1.91, 2.09, 2.29, 2.41]}}}, "hydrogen's_vibrations_in_r²SCAN": {"moving_atoms_with_all_others_held": ["H286"], "harmonic_modes_per_cm": {"start": [770, 892, 1613], "top": ["1199i", 1090, 1424], "end": [884, 1033, 3356]}, "zero_point_energy_to_add_eV": {"barrier": {"H": -0.047, "D": -0.033}, "reverse_barrier": {"H": -0.171, "D": -0.121}, "reaction_energy": {"H": 0.124, "D": 0.088}}}, "rates": {"about": "Estimates as (kT/h) exp(−barrier/kT), with any zero-point term above, and with no entropy or tunnelling. They are for atoms that already lie as at that end, so the supply of a reactant isn't in them. A barrier under 0.15 eV has none, nor has a path with no top between its ends, or an end that is held or that lies over a dip. The isotope ratio is from the harmonic partition functions of the modes above. An error of 0.1 eV is a factor of 18 at 125 °C, and of 6 at 400 °C.", "forward at 125 °C": {"log10_per_second": {"HSE06": -11.7, "HISS": -14.5, "r²SCAN": -11.5}, "spread_in_decades": 3.0, "rate_over_that_with_D_for_every_moving_H": 1.7}, "forward at 400 °C": {"log10_per_second": {"HSE06": -1.4, "HISS": -3.0, "r²SCAN": -1.3}, "spread_in_decades": 1.7, "rate_over_that_with_D_for_every_moving_H": 1.5}, "reverse at 125 °C": {"log10_per_second": {"HSE06": 6.2, "HISS": 5.5, "r²SCAN": 7.5}, "spread_in_decades": 2.0, "rate_over_that_with_D_for_every_moving_H": 4.5}, "reverse at 400 °C": {"log10_per_second": {"HSE06": 9.2, "HISS": 8.7, "r²SCAN": 9.9}, "spread_in_decades": 1.2, "rate_over_that_with_D_for_every_moving_H": 2.6}}, "electrons_in_HSE06": {"gap of Al₀.₂₅Ga₀.₇₅N, eV": 3.71, "start": {"iao_charges": {"H286": -0.19, "Al211": 1.26, "Ga146": 0.79, "Al200": 1.31, "O164": -0.84}}, "top": {"iao_charges": {"H286": 0.22, "Al211": 1.21, "Ga146": 0.45, "Al200": 1.29, "O164": -0.77}, "localised orbitals over the valence edge of Al₀.₂₅Ga₀.₇₅N": [{"eV": 0.93, "spin": "both", "filling": 1.0, "largest_shares": {"H286": 0.22, "Ga146": 0.18, "O164": 0.14, "N132": 0.09}}]}, "end": {"iao_charges": {"H286": 0.39, "Al211": 1.08, "Ga146": 0.44, "Al200": 1.26, "O164": -0.72}, "localised orbitals over the valence edge of Al₀.₂₅Ga₀.₇₅N": [{"eV": 0.94, "spin": "both", "filling": 1.0, "largest_shares": {"Ga146": 0.29, "Al211": 0.15, "N132": 0.12, "N131": 0.05}}]}}, "ends_in_HSE06": {"start": [{"atom": "H286", "bonds_angstrom": {"Ga146": 1.667}}, {"atom": "Al211", "bonds_angstrom": {"O165": 1.729, "O164": 1.786, "O232": 1.869, "O267": 1.874}, "bond_angles_degrees": [88.1, 93.6, 97.0, 103.1, 109.9, 146.2]}, {"atom": "Ga146", "bonds_angstrom": {"H286": 1.667, "N128": 1.933, "N131": 1.933, "N132": 1.956}, "bond_angles_degrees": [95.0, 107.6, 110.3, 111.9, 114.7, 117.3]}, {"atom": "Al200", "bonds_angstrom": {"O278": 1.795, "O162": 1.835, "O157": 1.841, "O177": 1.879, "O232": 1.979}}, {"atom": "O164", "bonds_angstrom": {"Al211": 1.786, "Al189": 1.898, "Ga149": 1.948}, "bond_angles_degrees": [87.1, 118.3, 147.1]}], "end": [{"atom": "H286", "bonds_angstrom": {"O164": 0.975}}, {"atom": "Al211", "bonds_angstrom": {"O165": 1.744, "O232": 1.858, "O164": 1.895, "O267": 2.004, "Ga146": 2.794}}, {"atom": "Ga146", "bonds_angstrom": {"N132": 2.026, "N128": 2.042, "N131": 2.072, "Al211": 2.794}, "bond_angles_degrees": [91.1, 96.9, 99.0, 103.7, 107.0, 154.0]}, {"atom": "Al200", "bonds_angstrom": {"O278": 1.813, "O162": 1.844, "O157": 1.847, "O177": 1.899, "O232": 1.959}}, {"atom": "O164", "bonds_angstrom": {"H286": 0.975, "Al211": 1.895, "Al189": 1.941}, "bond_angles_degrees": [89.5, 106.0, 109.7]}]}, "near_atoms_in_HSE06_angstrom": {"start": {"H286": [-0.97, 0.9, -0.04], "O164": [1.31, -0.15, 0.34], "Al211": [0.67, 1.41, 0.95], "Ga146": [-1.13, 0.6, -1.67], "N131": [0.17, -0.72, -2.24], "Ga149": [1.9, -0.25, -1.51], "Al189": [1.68, -0.59, 2.15], "O160": [-0.3, -2.89, 0.09], "O246": [-0.14, -0.43, 2.84], "O232": [-0.67, 2.26, 1.94], "Ga145": [-0.24, -2.54, -1.75], "O165": [1.46, 2.72, 0.14], "O156": [-2.88, -1.49, 0.08], "O267": [1.95, 1.33, 2.32], "N132": [-0.72, 2.44, -2.22], "O177": [-2.5, 0.57, 2.17], "Al200": [-2.48, 2.14, 1.14], "Ga150": [1.12, 2.86, -1.68], "O261": [1.37, -2.33, 2.39], "Al255": [-1.12, 0.97, 3.32], "Al199": [1.12, -3.42, 1.07], "O157": [-3.69, 1.24, 0.09], "O234": [3.46, -0.92, 1.9], "O162": [-2.36, 3.66, 0.11], "Al275": [2.99, 2.99, 1.26], "Al204": [0.36, 3.29, 3.11]}, "top, those over 0.1 Å from the start": {"H286": [0.0, 0.0, 0.0], "O164": [1.17, -0.17, 0.36], "Ga146": [-1.1, 0.6, -1.45], "Ga149": [1.92, -0.26, -1.66]}, "end, those over 0.1 Å from the start": {"H286": [0.5, -0.93, 0.23], "O164": [1.21, -0.29, 0.42], "Al211": [0.46, 1.39, 0.85], "Ga146": [-1.1, 0.69, -1.36], "Ga149": [1.95, -0.24, -1.79], "Al189": [1.65, -0.55, 2.3], "O160": [-0.26, -2.72, 0.11], "O267": [1.86, 1.32, 2.29]}}, "run_times": ["r²SCAN relaxation in our DFT code (285 atoms): 55 s on 16 vCPUs (AMD EPYC).", "r²SCAN single point with a search for lower states in our DFT code, 4 runs (285 atoms): 111 to 192 s each on 16 vCPUs (AMD EPYC).", "sketches of the reaction's routes from a model of springs: 5 s on 2 vCPUs (AMD EPYC).", "searches for saddles and their ends with a learned potential, and not DFT (285 atoms): 47 s on one shared H100.", "r²SCAN single point in our DFT code, 4 runs (285 atoms): 42 to 61 s each on 16 vCPUs (AMD EPYC).", "r²SCAN relaxation of a reaction's end in our DFT code, 6 runs (285 atoms): 75 to 150 s each on 16 vCPUs (AMD EPYC).", "r²SCAN elastic band in our DFT code (285 atoms): 819 s on 16 vCPUs (AMD EPYC).", "HSE06 relaxation in our DFT code (285 atoms): 322 s on 16 vCPUs (AMD EPYC).", "HSE06 single point with a search for lower states in our DFT code, 4 runs (285 atoms): 33 to 36 s each on one H200.", "HSE06 relaxation of a reaction's end in our DFT code, 2 runs (285 atoms): 14 to 16 s each on one H200.", "HSE06 elastic band in our DFT code (285 atoms): 93 s on one H100.", "HISS single point with a search for lower states in our DFT code, 3 runs (285 atoms): 52 to 59 s each on one H200.", "HISS single point with a search for lower states in our DFT code (285 atoms): 64 s on one H100.", "r²SCAN displacements of hydrogen in our DFT code, 3 runs (285 atoms): 207 to 256 s each on 16 vCPUs (AMD EPYC, Intel Xeon)."]}